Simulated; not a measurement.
{"formula": "Mo3PdPtN", "space_group": "P2_13", "property": "plasma frequency and Fermi velocity", "method": {"name": "r²SCAN", "program": "The DFT code and BoltzTraP2 26.3.1", "known_error": "In our tests on 28 metals, its plasma frequencies missed the measured ones by 13% in the median and were mostly too high, most of all in the magnets Fe and FeSn, at 1.7 and 2.6 times the measured."}, "notes": ["BoltzTraP2 interpolated the bands from 48 irreducible k-points. The sums over the Fermi surface are at 300 K, without spin–orbit coupling. The plasma frequency is Drude's, unscreened. All electrons are taken to have one mean free path λ, which isn't calculated. Correlations that make electrons heavier are left out."], "values": {"plasma_frequency_eV": 1.36, "rms_fermi_velocity_1e5_m_per_s": 2.15, "resistivity_times_mean_free_path_1e-16_ohm_m2": 63.2}, "structure": {"cell": {"a": 6.837}, "sites": [["Mo", "12b", 0.0464, 0.1222, 0.8023], ["Pd", "4a", 0.1923, 0.1923, 0.1923], ["Pt", "4a", 0.5589, 0.5589, 0.5589], ["N", "4a", 0.8737, 0.8737, 0.8737]], "relaxed_in": "r²SCAN", "starting_structure": "a calculated one from the Materials Project"}, "ground_state": {"method": "r²SCAN", "program": "dft", "energy_above_hull_meV_per_atom": 0, "magnetic_order": "none"}, "notes_on_the_results": {"notes": ["On their own k-mesh, these sums have 0.21 states per eV and atom at the Fermi level."]}, "run_times": {"this_property": ["r²SCAN single point with band energies, 3 runs (24 atoms, 128 k-points): from 15 s (bands at 22 k-points) to 1.9 min (bands at 320 k-points) on 16 vCPUs (AMD EPYC), summing to 2.5 min.", "BoltzTraP2, band interpolation and Boltzmann transport, 2 runs (24 atoms, 9 bands): 3 s (22 irreducible k-points) and 3 s (48 irreducible k-points) on 4 vCPUs (AMD EPYC).", "Together these used 40 vCPU-minutes."]}}